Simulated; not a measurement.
{"material": "Li(110) on CaF₂(110) (fluorite structure)", "family": "metal films on oxides and halides", "design": {"metal": "Li(110)", "substrate": "CaF2(110)"}, "interface": "Li(110) on CaF₂(110) (fluorite structure)", "metal_structure": "bcc", "model": "A clean film on a clean face, at 0 K. It is strained to a common cell with at least six of its atoms to a layer, and never to a smaller one or a multiple of that, even where the two lattices match, so it usually meets the face at many different sites. The work of adhesion is the work to part them, or twice the metal's surface energy if that is less. The contact angle follows from it by the Young–Dupré equation.", "method": "r²SCAN+rVV10 with PAW at 450 eV, in the DFT code. The learned potential PET-MAD searched for the face's reconstruction and the film's placing, and DFT relaxed the lowest that it found, with the ceramic's lower half held and the film's outer layers rigid. There is no dipole correction. Each material's crystal and surface energy, and an insulator's band edges, were calculated once beforehand, and aren't among this design's timed runs.", "check_against_measurements": {"summary": "The work of adhesion was compared with published wetting, mostly read at second hand (Harding 1970, Ogino 1973, Li 1992, Gladkikh 2015, and others). Nearly all is of liquid drops, whose works were divided by 0.78, the median ratio of the liquids' measured tensions to the calculated surface energies. On 46 pairs, changes were 0.73 J/m² off, against 0.84 for predicting none, but changes of substrate alone were no better than predicting none, and Fe, Co and Ni on silica came out about 1 J/m² too low. So the least change is supported only for a change of metal. A single contact angle, fitted to all pairs, does better, at 0.60. Pairs that reacted in the laboratory were left out, though some are allowed here, such as Ti on MgO. The angle was not scored, and the height and the barrier are unchecked. Three pairs that were found later, on Y₂O₃ and BaTiO₃, were missed by 0.4 to 0.6 J/m², and leave those figures nearly as they are. Only 16 of the listed crystals were compared, so the rest are unchecked, as are films of Sb, Bi and compounds.", "properties": {"work of adhesion": {"bar": "missed, with an error in a change of 0.73 J/m² where at most 0.45 was allowed, and 73% of signs right where 80% were needed", "least_change_taken_as_resolved": "0.8 J/m²"}}, "failed": {"a work of adhesion's change between two substrates": "an error in a change of 0.68 J/m², against a bar of 0.45 and 0.60 for predicting no change"}}, "caution": "Some of these results are doubtful; see the notes after them.", "work_of_adhesion_J_per_m2": 0.87, "work_to_part_J_per_m2": 0.87, "work_to_part_before_sides_relax_J_per_m2": 1.25, "work_to_part_by_PET_MAD_J_per_m2": 0.88, "given_back_as_sides_relax_J_per_m2": {"film": 0.26, "ceramic": 0.12}, "contact_angle_degrees": 54, "metal_surface_energy_J_per_m2": 0.55, "ceramic_surface_energy_mean_of_both_faces_J_per_m2": 0.86, "first_layer_above_highest_ceramic_atom_angstrom": 2.61, "first_layer_to_nearest_ceramic_atom": {"Li–F": {"least_angstrom": 1.85, "mean_angstrom": 3.03, "film_atoms": 10, "film_atoms_near_the_least": 4, "near_means_within_angstrom": 0.35}, "Li–Ca": {"least_angstrom": 3.22, "mean_angstrom": 3.67, "film_atoms": 10, "film_atoms_near_the_least": 4, "near_means_within_angstrom": 0.35}}, "in_the_top_angstrom_of_a_cell_of_the_bare_face": "2 F and 1 Ca", "area_angstrom2": 83.0, "film_principal_strains": [0.0258, -0.0522], "angle_as_laid_between_film_shortest_in_plane_bond_and_face_shortest_repeat_degrees": 0.0, "k_mesh": [4, 2, 1], "electron_barrier_with_HSE06_edges_eV": 2.01, "ceramic_HSE06_gap_on_its_mesh_eV": 9.53, "barrier_range_over_the_middle_atoms_eV": 0.11, "barrier_definition": "The bulk's HSE06 conduction edge, lined up on the electrostatic potential at the slab's middle atoms, less the slab's r²SCAN+rVV10 Fermi level. The range is the span of those atoms' line-ups. That span is between single sites of a thin, relaxed slab, and isn't the mean's error. In 173 test designs the innermost atoms alone moved the mean by at most about 0.25 eV.", "bulk_HSE06_and_r2SCAN_edges_seconds_on_16_CPUs": 4, "structure_relaxed_by_PET_MAD": {"cell_angstrom": [[3.83, 5.416, 0.0], [-11.489, 5.416, 0.0], [0.0, 0.0, 28.64]], "elements": ["F", "F", "F", "F", "F", "F", "F", "F", "Ca", "Ca", "Ca", "Ca", "F", "F", "F", "F", "F", "F", "F", "F", "Ca", "Ca", "Ca", "Ca", "F", "F", "F", "F", "F", "F", "F", "F", "Ca", "Ca", "Ca", "Ca", "F", "F", "F", "F", "F", "F", "F", "F", "Ca", "Ca", "Ca", "Ca", "F", "F", "F", "F", "F", "F", "F", "F", "Ca", "Ca", "Ca", "Ca", "Li", "Li", "Li", "Li", "Li", "Li", "Li", "Li", "Li", "Li", "Li", "Li", "Li", "Li", "Li", "Li", "Li", "Li", "Li", "Li", "Li", "Li", "Li", "Li", "Li", "Li", "Li", "Li", "Li", "Li", "Li", "Li", "Li", "Li", "Li", "Li", "Li", "Li", "Li", "Li"], "positions_angstrom": [[-5.745, 9.543, 5.501], [-5.745, 4.127, 5.501], [1.915, 4.127, 5.501], [-1.915, 4.127, 5.501], [-5.745, 6.711, 5.5], [-1.915, 6.711, 5.5], [-9.575, 6.711, 5.5], [-1.915, 1.294, 5.5], [-7.66, 5.419, 5.657], [-3.83, 5.419, 5.657], [-0.0, 0.002, 5.657], [-0.0, 5.419, 5.657], [-7.66, 6.778, 7.443], [-3.83, 6.778, 7.443], [-0.0, 1.362, 7.443], [-0.0, 6.778, 7.443], [-7.66, 9.474, 7.443], [-7.66, 4.058, 7.443], [-0.0, 4.058, 7.443], [-3.83, 4.058, 7.443], [-5.745, 8.126, 7.361], [-5.745, 2.71, 7.361], [1.915, 2.71, 7.361], [-1.915, 2.71, 7.361], [-5.745, 9.478, 9.341], [-5.745, 4.062, 9.341], [1.915, 4.062, 9.341], [-1.915, 4.062, 9.341], [-5.745, 6.77, 9.341], [-1.915, 6.77, 9.341], [-9.574, 6.77, 9.341], [-1.915, 1.354, 9.341], [-7.66, 5.416, 9.342], [-3.83, 5.416, 9.342], [0.0, 0.0, 9.342], [0.0, 5.416, 9.342], [-7.67, 6.75, 11.477], [-3.816, 6.776, 11.574], [-0.006, 1.354, 11.494], [0.01, 6.751, 11.509], [-7.65, 9.472, 11.259], [-7.645, 4.034, 11.254], [-0.004, 4.039, 11.277], [-3.835, 4.08, 11.297], [-5.752, 8.134, 11.152], [-5.721, 2.728, 11.177], [1.92, 2.723, 11.144], [-1.93, 2.732, 11.17], [-5.741, 9.282, 13.175], [-5.721, 3.868, 13.259], [1.982, 3.867, 13.181], [-1.97, 3.872, 13.24], [-5.907, 6.503, 13.954], [-1.733, 6.493, 14.05], [-9.556, 6.479, 13.91], [-1.918, 1.047, 13.985], [-7.678, 5.215, 13.187], [-3.835, 5.299, 13.3], [0.017, -0.142, 13.214], [0.037, 5.197, 13.234], [-9.729, 13.631, 14.778], [-5.909, 11.336, 15.781], [-7.443, 14.144, 16.526], [-8.928, 16.718, 15.882], [-2.008, 8.247, 14.835], [-2.675, 11.468, 15.848], [-5.428, 13.602, 14.633], [-9.411, 11.184, 15.853], [-0.044, 11.622, 16.576], [-5.6, 8.229, 14.695], [-11.032, 12.19, 18.117], [-7.331, 9.166, 17.086], [-7.876, 11.977, 18.249], [-9.526, 14.913, 18.128], [-2.499, 6.938, 18.547], [-4.109, 9.29, 17.286], [-4.883, 12.128, 18.216], [-5.997, 14.932, 18.459], [-1.085, 9.39, 17.852], [-1.956, 12.358, 18.44], [-10.322, 13.739, 20.683], [-6.109, 11.031, 20.683], [-7.258, 13.739, 20.683], [-8.407, 16.447, 20.683], [-1.896, 8.323, 20.683], [-3.045, 11.031, 20.683], [-4.194, 13.739, 20.683], [-9.173, 11.031, 20.683], [0.019, 11.031, 20.683], [-4.96, 8.323, 20.683], [-11.279, 12.385, 23.14], [-7.066, 9.677, 23.14], [-8.215, 12.385, 23.14], [-9.364, 15.093, 23.14], [-2.854, 6.969, 23.14], [-4.003, 9.677, 23.14], [-5.152, 12.385, 23.14], [-6.3, 15.093, 23.14], [-0.939, 9.677, 23.14], [-2.088, 12.385, 23.14]]}, "structure_relaxed_by_DFT": {"cell_angstrom": [[3.83, 5.416, 0.0], [-11.489, 5.416, 0.0], [0.0, 0.0, 28.64]], "elements": ["F", "F", "F", "F", "F", "F", "F", "F", "Ca", "Ca", "Ca", "Ca", "F", "F", "F", "F", "F", "F", "F", "F", "Ca", "Ca", "Ca", "Ca", "F", "F", "F", "F", "F", "F", "F", "F", "Ca", "Ca", "Ca", "Ca", "F", "F", "F", "F", "F", "F", "F", "F", "Ca", "Ca", "Ca", "Ca", "F", "F", "F", "F", "F", "F", "F", "F", "Ca", "Ca", "Ca", "Ca", "Li", "Li", "Li", "Li", "Li", "Li", "Li", "Li", "Li", "Li", "Li", "Li", "Li", "Li", "Li", "Li", "Li", "Li", "Li", "Li", "Li", "Li", "Li", "Li", "Li", "Li", "Li", "Li", "Li", "Li", "Li", "Li", "Li", "Li", "Li", "Li", "Li", "Li", "Li", "Li"], "positions_angstrom": [[-5.745, 9.543, 5.501], [-5.745, 4.127, 5.501], [1.915, 4.127, 5.501], [-1.915, 4.127, 5.501], [-5.745, 6.711, 5.5], [-1.915, 6.711, 5.5], [-9.575, 6.711, 5.5], [-1.915, 1.294, 5.5], [-7.66, 5.419, 5.657], [-3.83, 5.419, 5.657], [-0.0, 0.002, 5.657], [-0.0, 5.419, 5.657], [-7.66, 6.778, 7.443], [-3.83, 6.778, 7.443], [-0.0, 1.362, 7.443], [-0.0, 6.778, 7.443], [-7.66, 9.474, 7.443], [-7.66, 4.058, 7.443], [-0.0, 4.058, 7.443], [-3.83, 4.058, 7.443], [-5.745, 8.126, 7.361], [-5.745, 2.71, 7.361], [1.915, 2.71, 7.361], [-1.915, 2.71, 7.361], [-5.745, 9.478, 9.341], [-5.745, 4.062, 9.341], [1.915, 4.062, 9.341], [-1.915, 4.062, 9.341], [-5.745, 6.77, 9.341], [-1.915, 6.77, 9.341], [-9.574, 6.77, 9.341], [-1.915, 1.354, 9.341], [-7.66, 5.416, 9.342], [-3.83, 5.416, 9.342], [0.0, 0.0, 9.342], [0.0, 5.416, 9.342], [-7.652, 6.773, 11.271], [-3.839, 6.767, 11.276], [-0.01, 1.355, 11.262], [-0.009, 6.77, 11.268], [-7.663, 9.486, 11.266], [-7.658, 4.079, 11.275], [-0.01, 4.071, 11.265], [-3.843, 4.073, 11.277], [-5.743, 8.132, 11.242], [-5.754, 2.713, 11.24], [1.911, 2.713, 11.228], [-1.924, 2.713, 11.233], [-5.746, 9.511, 13.166], [-5.763, 4.062, 13.205], [1.895, 4.072, 13.161], [-1.929, 4.063, 13.178], [-5.746, 6.81, 13.213], [-1.93, 6.776, 13.186], [-9.584, 6.791, 13.162], [-1.93, 1.364, 13.182], [-7.66, 5.448, 13.18], [-3.848, 5.416, 13.187], [-0.016, 0.009, 13.16], [-0.016, 5.421, 13.165], [-9.582, 13.548, 14.472], [-6.268, 10.858, 16.638], [-7.698, 13.771, 16.884], [-9.154, 16.652, 16.661], [-1.974, 8.107, 14.496], [-3.348, 9.605, 16.858], [-5.812, 13.556, 14.445], [-9.57, 11.003, 16.614], [-0.909, 11.987, 16.792], [-5.746, 8.214, 14.481], [-11.027, 12.069, 19.136], [-7.885, 7.974, 16.806], [-7.679, 11.738, 19.189], [-9.33, 14.935, 19.2], [-2.781, 7.388, 19.072], [-5.982, 8.64, 19.046], [-4.3, 11.465, 19.157], [-5.727, 14.477, 19.156], [0.095, 8.738, 16.886], [-1.175, 10.206, 19.205], [-10.107, 13.461, 21.67], [-5.894, 10.753, 21.67], [-7.043, 13.461, 21.67], [-8.192, 16.169, 21.67], [-1.682, 8.045, 21.67], [-2.831, 10.753, 21.67], [-3.98, 13.461, 21.67], [-8.958, 10.753, 21.67], [0.233, 10.753, 21.67], [-4.746, 8.045, 21.67], [-11.065, 12.107, 24.127], [-6.852, 9.399, 24.127], [-8.001, 12.107, 24.127], [-9.15, 14.815, 24.127], [-2.639, 6.691, 24.127], [-3.788, 9.399, 24.127], [-4.937, 12.107, 24.127], [-6.086, 14.815, 24.127], [-0.724, 9.399, 24.127], [-1.873, 12.107, 24.127]]}, "notes_on_the_results": {"warnings": ["The first layer's atoms have moved sideways against one another by 0.9 Å in rms, so that layer has turned or rearranged under the rest of the film, and the results are for that structure. In PET-MAD this placing takes 0.88 J/m² to part, against a median of 0.91 for all 16.", "Relaxed from where they part, the two sides would give 1.09 J/m². The work to part is less, since a side lies lower when it's relaxed as it was first made."]}, "run_times": ["search of a film's placings with PET-MAD (100 atoms): 145 s on 16 vCPUs (AMD EPYC).", "r²SCAN+rVV10 relaxation of a slab, 6 runs (40 to 100 atoms): 17 to 849 s each on 16 vCPUs (AMD EPYC, Intel Xeon).", "r²SCAN+rVV10 levels of a slab (100 atoms): 47 s on 16 vCPUs (Intel Xeon)."]}